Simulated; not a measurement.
{"formula": "GaTi2V2S8", "space_group": "Imm2", "property": "plasma frequency and Fermi velocity", "method": {"name": "r²SCAN", "program": "The DFT code and BoltzTraP2 26.3.1", "known_error": "In our tests on 28 metals, its plasma frequencies missed the measured ones by 13% in the median and were mostly too high, most of all in the magnets Fe and FeSn, at 1.7 and 2.6 times the measured."}, "notes": ["BoltzTraP2 interpolated the bands from 216 irreducible k-points. The sums over the Fermi surface are at 300 K, without spin–orbit coupling. The plasma frequency is Drude's, unscreened. All electrons are taken to have one mean free path λ, which isn't calculated. Correlations that make electrons heavier are left out.", "These are the figures of the magnetic order that is given, and can change much with that order.", "The remaining notes are on the crystal's structure and ground state.", "r²SCAN can give a metal moments that are too large, or that the real one lacks, and can choose the wrong order."], "caution": "Some of these results are doubtful; see the notes after them.", "structure": {"cell": {"a": 6.979, "b": 7.026, "c": 9.966}, "sites": [["Ga", "2a", 0, 0, 0], ["Ti", "4d", 0, 0.2281, 0.3858], ["V", "4c", 0.2188, 0, 0.6064], ["S", "4c", 0.244, 0, 0.3669], ["S", "4c", 0.2599, 0, 0.858], ["S", "4d", 0, 0.2558, 0.6171], ["S", "4d", 0, 0.2737, 0.1262]], "relaxed_in": "r²SCAN", "starting_structure": "a calculated one from the Materials Project"}, "values": {"plasma_frequency_eV": 0.22, "rms_fermi_velocity_1e5_m_per_s": 1.09, "resistivity_times_mean_free_path_1e-16_ohm_m2": null, "lowest_plasma_frequency_eV": 0.09, "highest_plasma_frequency_eV": 0.27, "resistivity_times_mean_free_path_along_best_axis_1e-16_ohm_m2": 924, "resistivity_times_mean_free_path_along_worst_axis_1e-16_ohm_m2": null}, "ground_state": {"method": "r²SCAN", "program": "dft", "energy_above_hull_meV_per_atom": 0, "magnetic_order": "antiferromagnetic"}, "notes_on_the_results": {"notes": ["The plasma frequency is 0.27 eV along b, 0.26 along a and 0.09 along c, with a root mean square of 0.22. On their own k-mesh, these sums have 0.030 states per eV and atom at the Fermi level.", "The resistivity times λ is 924 × 10⁻¹⁶ Ω m² along a, 926 along b and 4000 along c, with a harmonic mean of 1200. A product of over 999 isn't given as a value, since it is only rough, and the k-mesh's noise can make it far too low.", "A plasma frequency under 0.2 eV may be mostly the k-mesh's noise.", "In this method it has few carriers, whose number rests on a slight overlap of the bands, so these figures are only rough.", "The remaining notes are on the crystal's structure and ground state.", "The ground state's bands, in r²SCAN, touch or overlap only slightly, and that functional can close a real gap."]}, "run_times": {"this_property": ["r²SCAN single point with band energies, 5 runs (26 atoms, 192 k-points, spin-polarised): from 50 s (bands at 36 k-points) to 4.4 min (bands at 320 k-points) on 16 vCPUs (AMD EPYC), summing to 12 min.", "BoltzTraP2, band interpolation and Boltzmann transport, 3 runs (26 atoms, 8 bands): from 2 s (36 irreducible k-points) to 3 s (84 irreducible k-points) on 4 vCPUs (AMD EPYC), summing to 7 s.", "Together these used 3.3 vCPU-hours."]}}